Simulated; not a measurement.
{"formula": "B13C2", "space_group": "R-3m", "property": "dilute substitutional solute", "of": {"solute": "Te"}, "method": {"name": "r²SCAN supercell, relaxed in a fixed cell and corrected for its strain", "program": "dft", "known_error": "In pure non-magnetic metals, plain r²SCAN missed 22 measured heats of solution by 0.13 eV on average and up to 0.5, 32 changes of volume by 0.6 Å³ and up to 3.8, with transition metals' the worst, and 18 bindings with a vacancy by 0.07 eV and up to 0.2, and all three heats at saturation were 0.3 to 0.7 eV too high; no compound was checked."}, "notes": ["One atom of Te took the place of one of B or C in a supercell of 105 atoms that repeats every 9.5 Å, and the atoms were relaxed in the fixed cell. Each of four unlike sites was calculated.", "No site between the atoms was calculated. Each relaxation kept its starting symmetry, so a lower form with less would have been missed. Zero-point motion and the entropy of vibrations are left out.", "An element's sites are numbered in the order in which the structure lists them."], "caution": "Some of these results are doubtful; see the notes after them.", "structure": {"cell": {"a": 5.646, "c": 12.091}, "sites": [["B", "3a", 0, 0, 0], ["B", "18h", 0.1054, 0.8946, 0.3868], ["B", "18h", 0.1616, 0.8384, 0.1418], ["C", "6c", 0, 0, 0.1189]], "relaxed_in": "r²SCAN", "starting_structure": "a calculated one from the Materials Project"}, "values": {"replaces": "B", "site": ["B", "18h", 0.1054, 0.8946, 0.3868], "heat_of_solution_from_its_element_eV": 2.7, "chemical_potential_of_the_replaced_atom_for_that_heat_from_its_element_eV": -0.02, "heat_of_solution_at_saturation_eV": 2.7, "change_of_volume_Å3_per_solute_atom": 15.1}, "ground_state": {"method": "r²SCAN", "program": "dft", "energy_above_hull_meV_per_atom": 0, "magnetic_order": "none"}, "notes_on_the_results": {"notes": ["Its heat of solution on B2 is 2.70 eV, counted from trigonal Te (space group P3_121). That is for the growth of the host that favours the solute most, with a chemical potential, counted from the element at 0 K, of −0.02 eV for B, in equilibrium with solid B₄C from the Materials Project. It would be 3.84 eV on B3, 4.08 eV on C and 5.31 eV on B1, in the growth that favours each. So those differences aren't site preferences. In a growth in which the host is poorest in B, the Te prefers the site of B2 to that of C by 1.51 eV. In a growth in which the host is poorest in C, the Te prefers the site of B2 to that of C by 1.36 eV. None of the compounds of Te that were calculated would form first in that growth, so the heat at saturation is the same. The higher that is, the less dissolves.", "Relaxing moves the nearest atoms: 6 B by 0.21 to 0.43 Å outwards. By the cell's stress and the host's bulk modulus, each atom of Te would swell the crystal by 15.1 Å³, or 204% of a mean atom's volume. For the fixed cell's strain, 0.15 eV has been taken off its energy there. For so large a misfit, larger cells changed the heats by up to 0.2 eV in our tests. No moment was put on the solute."]}, "run_times": {"this_property": ["Choice of a supercell: 1 s on 16 vCPUs (AMD EPYC).", "r²SCAN single point, 7 runs: from 25 s (15 atoms, 1,232 k-points) to 4.5 min (105 atoms, 176 k-points) on 16 vCPUs (AMD EPYC), summing to 12 min.", "r²SCAN relaxation in a fixed cell, 8 runs (105 atoms, 3×3×3 k-mesh): from 13 s (5 steps) to 2.2 min (9 steps) on 16 vCPUs (AMD EPYC), summing to 8.1 min.", "Together these used 5.4 vCPU-hours.", "Its runs, timed or not, include those on the perfect crystal, but not any shared ones behind its elements' energies and its competing phases."]}}